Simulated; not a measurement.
{"formula": "Zn3GaAl", "space_group": "P6_3mc", "property": "optical response and colour of a metal", "method": {"name": "r²SCAN", "program": "dft", "known_error": "In our tests on 21 metals, its reflectance near 633 nm missed the measured one by 4 percentage points in the median, but by 19 to 28 in copper, TiN and AuAl₂, and in an earlier test by 38 in VN."}, "notes": ["The spectrum is that of independent particles, without local fields or spin–orbit coupling. The free electrons' damping isn't calculated, but taken as 0.1 eV. The transitions between bands are smeared by 0.1 eV, and their lifetimes, which would smooth peaks and dips, are left out.", "A reflectance is a flat surface's at normal incidence, and the colour is that of its mirror reflection in daylight. They and ε are means over polarisations. The film is free-standing and has that mean ε, and the sunlight is AM1.5G. The sphere is far smaller than the wavelength, and a value for a range is a mean over photon energy.", "The lowest plasmon is taken as the first energy at which ε₁ rises through zero with an ε₂ under 2, or under 5 if that zero is sharp. The strongest peak of energy loss can lie far higher. Over 8 eV ε₁ often grazes zero, so the plasmon can be many eV wide, and another zero could have counted. Its energy hasn't been tested against measurement."], "values": {"unscreened_plasma_energy_of_free_electrons_eV": 9.15, "least_unscreened_plasma_energy_over_polarisations_eV": 8.73, "polarisation_of_plasmon_and_onset": "along c", "lowest_plasmon_eV": 13.71, "interband_onset_eV": null, "reflectance_percent": {"450 nm": 90, "550 nm": 90, "633 nm": 91, "650 nm": 91}, "permittivity_at_633_nm": {"ε1": -53, "ε2": 19}, "interband_ε2": {"0.5 eV": 157, "0.75 eV": 129, "1 eV": 121, "1.25 eV": 107, "1.5 eV": 54, "2 eV": 17, "3 eV": 6.2, "5 eV": 1.3}, "plasmonic_quality_−ε1/ε2_at_633_nm": 2.8, "colour_CIELAB": {"L*": 96, "a*": 1, "b*": 0, "C*": 1}, "sunlight_absorbed_by_an_opaque_piece_percent": 10, "daylight_through_a_10_nm_film_percent": 10, "width_of_hyperbolic_range_eV": 0.0, "absorption_of_a_small_sphere_in_water_um2_per_um3": {"400 to 700 nm": 3.0, "700 to 1350 nm": 0.74}, "mean_interband_ε2_from_800_to_2500_nm": 113}, "structure": {"cell": {"a": 2.822, "c": 22.203}, "sites": [["Zn", "2a", 0, 0, 0], ["Zn", "2b", "1/3", "2/3", 0.0961], ["Zn", "2b", "1/3", "2/3", 0.8007], ["Ga", "2a", 0, 0, 0.1981], ["Al", "2b", "1/3", "2/3", 0.4]], "relaxed_in": "r²SCAN", "starting_structure": "a calculated one from the Alexandria database"}, "ground_state": {"method": "r²SCAN", "program": "dft", "energy_above_hull_meV_per_atom": 61, "magnetic_order": "none"}, "notes_on_the_results": {"notes": ["The free electrons' plasma energy is 9.15 eV (8.7 across c and 9.9 along c). The plasmon is given for light polarised along c, where the crystal conducts best. With the transitions between bands, the lowest plasmon lies at 13.71 eV, where that polarisation's ε₁ rises through zero and ε₂, with the free electrons' part, is 0.46.", "For light polarised along c, the ε₂ of the transitions between bands is already over 1 at 0.3 eV, the lowest energy that is looked at, so no onset is given. A clear window, in which it stays under 1 just above the plasmon, is looked for only where the plasmon lies under 5 eV.", "At 633 nm, depending on the polarisation, it reflects 93% across c and 89% along c, a contrast of 4 points.", "The absorption of a small sphere of it in water has no strong, clear peak between 0.5 and 5 eV, but rises to 32 μm² per μm³ by 5 eV. The sphere's plasmon needs ε₁ near −3.5 and a small ε₂."]}, "run_times": {"this_property": ["r²SCAN single point with independent-particle optics (10 atoms, 450 k-points, 103 bands, k·p interpolation between the k-points): 78 s on 4 vCPUs (AMD EPYC)."]}}